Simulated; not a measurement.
{"formula": "NiTiO3", "space_group": "R-3", "property": "the band gap as a Kohn–Sham gap plus an explicit derivative discontinuity", "method": {"name": "the GLLB-SC potential, starting from the crystal as relaxed in r²SCAN+U (U = 2.4 eV on Ni and 1.4 eV on Ti)", "program": "GPAW 26.7.0", "run_in": "GLLB-SC", "in_general": "Kuisma and colleagues' potential (2010) models exact exchange, and jumps when an electron is added. It runs self-consistently on the ground state's structure, in any antiferromagnetic order, without spin–orbit coupling. Against measured gaps (Tran and Blaha's list, 2017), at measured cells, ours err by 0.35 eV without bias for 29 common s–p semiconductors. They average 0.8 eV too high for 19 wide-gap insulators, and 0.9 too low for four copper(I) compounds. GPAW gives the levels and the discontinuity, and our own scripts find the band edges. Any check in JDFTx uses pseudopotentials from an atomic solver of our own, since it can't read GPAW's files.", "caveats": ["GLLB-SC is erratic for antiferromagnets. In our tests Fe₂O₃'s gap lay 2.8 eV over the measured one, and those of MnO, Cr₂O₃, CoO and NiO 0.3 to 1.3 under."]}, "notes": ["GLLB-SC is erratic for antiferromagnets. In our tests Fe₂O₃'s gap lay 2.8 eV over the measured one, and those of MnO, Cr₂O₃, CoO and NiO 0.3 to 1.3 under. Where a second program found a gap too, that differed from GPAW's by up to 0.9 eV."], "values": {"band_gap_in_GLLB-SC_in_eV": 3.14, "excess_of_the_least_direct_gap_over_the_band_gap_in_GLLB-SC_in_eV": 0.11}, "structure": {"cell": {"a": 5.042, "c": 13.797}, "sites": [["Ni", "6c", 0, 0, 0.1496], ["Ti", "6c", 0, 0, 0.356], ["O", "18f", 0.0157, 0.7015, 0.2533]], "relaxed_in": "r²SCAN+U (U = 2.4 eV on Ni and 1.4 eV on Ti)", "starting_structure": "a measured one from the Crystallography Open Database"}, "notes_on_the_results": {"notes": ["Band gap in GLLB-SC, by GPAW, on the structure and in the magnetic order that r²SCAN+U gave: 3.14 eV, indirect. The least direct gap is 3.26 eV. That is in the zone of the magnetic cell, which is twice as large as the crystal's primitive cell and folds its bands.", "The Kohn–Sham levels lie 2.38 eV apart, and the derivative discontinuity raises the empty ones by 0.76 eV.", "Band gap in r²SCAN+U itself, by our DFT code in the ground state: 3.27 eV, direct.", "Moments within atomic spheres in GLLB-SC: Ni 1.71 μB (r²SCAN+U has 1.69)."]}, "run_times": {"this_calculation": ["GPAW, GLLB-SC ground state and band-edge search (20 atoms, 49 k-points, spin-polarised): 45 min on 16 vCPUs (AMD EPYC)."]}}